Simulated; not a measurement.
{"subject": "A step of wet etching: the Si–H bond of Si(SiH₃)₃–H, attacked in water by H₃O⁺ (hydrolysis), with 3 further water molecules", "context": "The cluster is a free molecule that stands for one site of silicon, with no lattice to hold it. The etchant is met in acid baths. Clusters and etchants are crossed systematically, so this needn't be a workable etch, and one step's rate isn't a film's etch rate.", "cluster_smiles": "[SiH3][Si:1]([SiH3])([SiH3])[H:2]", "etchant_smiles": "[OH3+:3]", "numbered_atoms": "1 is the centre, 2 leaves it, and 3 or an atom like it attacks. Protons on N, O, S and halogens are free to move, so the names are of the starting forms.", "total_charge": 1, "method": {"search": "A learned potential (OrbMol-v2), with a correction for the solvent that we fitted to DFT, searched at random for the complexes, intermediates and saddles, with protons passing directly or by way of the other molecules. It kept only paths on which the named etchant breaks the named bond, though a water may bind the centre too, and which leave the cluster's other bonds whole. So an attack by another of the molecules, on another bond or on a capping group may be faster. Most of that search ran on a quicker network that we taught to copy the potential, which then refined the lowest. All structures are closed shells, so no path by way of radicals, or of the solid's own electrons and holes, was searched.", "structures_and_vibrations": "B3LYP-D4 in PySCF, in a C-PCM continuum of water with SMD's radii (but at least 2 Å for metals), then converged the lowest candidates, followed each saddle downhill to both its ends by relaxations in short steps, and gave the vibrations, by differences of its forces. Its basis is def2-SVP on H to F, and def2-TZVP on heavier atoms without the main groups' f functions, with diffuse functions on N, chalcogens and halogens. Every structure, vibration and energy here is from DFT or beyond. ", "energies": "Final energies are single points by PySCF, in the def2-TZVPD basis with density fitting, in SMD's continuum of water at 25 °C, with SMD18's radii for Br and I and at least 2 Å for each metal. Elements past Kr have def2's scalar-relativistic core potentials, and there is no other relativity, no spin–orbit coupling and no counterpoise correction. The second continuum is C-PCM, with 1.2 times the van der Waals radii (1.32 Å for H, and at least 2.4 Å for metals) and no surface tensions. The values in a vacuum are on the same structures. There most ions with two or more negative charges don't bind their last electrons, which only the basis holds in. CCSD(T) is a composite estimate of its basis limit in a vacuum, with ωB97M-V's solvation energy added: Hartree–Fock in quadruple zeta, MP2's correlation extrapolated from triple and quadruple zeta (both by PySCF), and Psi4's DLPNO-CCSD(T) less its local MP2 in triple zeta, with its normal cut-offs, but for a tight one on pairs and looser ones on triples. The bases are jun-cc-pV(n+d)Z for H, B to F and Al to Cl, cc-pwCVnZ for the d block, and aug-cc-pwCVnZ less its highest diffuse shell for the heavier p block, with core potentials from Cu on. The d block's outer cores and the heavier p block's d shells are correlated, and other cores are frozen. On 14 small reactions of ours, the local approximation was 0.014 eV (0.6% of their mean size) from canonical CCSD(T) on average, and at most 0.04 eV (3%), and bound every complex a little too weakly.", "charges_and_bond_orders": "Charges, Wiberg's bond orders (both in intrinsic atomic orbitals) and frontier levels are ωB97M-V's in SMD. Atoms are numbered by their lines in that point's own structure, and angles are in degrees.", "free_energies": "A free energy adds to each method's energy the zero-point and thermal terms of a rigid rotor and harmonic oscillator, with Grimme's free-rotor entropy for soft modes, at 1 mol/L. Each state is the lowest arrangement that was found for it, with no symmetry number or entropy of conformers, so values are for one bond. Changes of conformer and of hydrogen bonds, the moves of protons away from an intermediate's centre or within the reactants' and products' complexes, and a metal's uptake of water are all taken to be fast.", "barriers_and_rates": "The barrier is the largest rise in free energy along the path, from the separate reactants, their complex, or any intermediate that is reached before that rise's top. B3LYP-D4, with estimated thermal terms, judges which minima off the path are so reached. But where such a minimum seemed deep enough to raise the barrier, and its way in lay within about 30 kJ/mol of that top, ωB97M-V at 25 °C settles it for all methods. Every method's barrier is along the path that is lowest by ωB97M-V, which needn't be its own lowest. Rates are Eyring's, with no tunnelling or recrossing. The continuum is that of pure water at 25 °C at every temperature, which is a rough stand-in for a hot or concentrated bath, and its own entropy is counted in the energy. Bringing molecules together costs a gas's entropy here, so a barrier from the separate reactants probably grows too fast with temperature, by roughly 15 kJ/mol in 100 K, and these rates give no reliable activation energy."}, "known_errors": "These calculations missed their check against measurements, in every method. On 31 measured rates of molecules in water, ωB97M-V's barriers are 13 kJ/mol (17%) off on average, which is over a hundredfold in rate. It orders 49 of 53 clearly different pairs of molecules' rates rightly, but its differences are about as far off as the measured ones are large. Against 19 etch rates of Si, Ge and their compounds, each taken as one site's barrier, it's 27 kJ/mol (30%) off, and orders only 16 of 21 clear pairs rightly, so it doesn't predict selectivities. Its 22 activation energies are 30 kJ/mol (51%) too low on average. No molecule tested an oxidation, fluoride's attack on Si, or any bond of Si or Ge but Si–O, and nothing tested HfO₂, ZrO₂, a low-k film or any III–V compound but AlN. For Si–Si and Si–H bonds, ωB97M-V's barriers are 4 kJ/mol (5%) off on average against five etch rates of silicon, in baths with no oxidant. H₃O⁺ has to stay beside the bond, and one of its own few waters attacks, so its barrier is probably higher than in a bath. Water's own path also runs in such a bath, so a barrier above water's doesn't mean that this etchant slows the step. In our own tests, three new searches in place of the one, with an earlier and less thorough way of following them up, moved 102 barriers by 4 kJ/mol (6%) on average, 13 of them by over 10, and by at most 26. Converging and vibrating the structures again in a triple-zeta basis on every atom moved 21 smaller cases' barriers by 1.2 kJ/mol (1.4%) on average, and by at most 4. The forces leave out the grid's response. Adding it, on a finer grid, moved 34 structures' free energies by 0.3 kJ/mol on average (0.4% of a typical barrier), and by at most 3.", "separate_reactants": {"about": "The zero of every level is the cluster alone at 1 mol/L, and the etchant together with its waters at 1 mol/L, each in the continuum.", "cluster": {"centre": "Si2", "centre's_charge": -0.0, "centre's_neighbours": [{"atoms": "Si2–H8", "group": "H, which leaves", "length_ang": 1.491, "bond_order": 0.96, "charge": -0.09}, {"atoms": "Si2–Si1", "group": "SiH₃", "length_ang": 2.346, "bond_order": 1.0, "charge": 0.41, "angle_from_the_leaving_atom": 109}, {"atoms": "Si2–Si3", "group": "SiH₃", "length_ang": 2.346, "bond_order": 1.0, "charge": 0.41, "angle_from_the_leaving_atom": 109}, {"atoms": "Si2–Si4", "group": "SiH₃", "length_ang": 2.346, "bond_order": 1.0, "charge": 0.41, "angle_from_the_leaving_atom": 109}], "highest_filled_eV": -9.767, "lowest_empty_eV": 1.078}, "etchant_with_its_waters": {"molecules": "H₃O⁺ + 3 H₂O", "highest_filled_eV": -12.24, "imaginary_modes_counted_as_real_per_cm": ["30i"]}}, "mechanism": "direct: no adduct of the new group was found to lie on the path", "lowest_path_found": [{"point": "the reactants' complex", "molecules": "Si₄H₁₀ + H₃O⁺ + 3 H₂O", "free_energy_at_25_C_kJ_per_mol": {"ωB97M-V": 35.7, "PBE0-D3(BJ)": 31.9, "r²SCAN-D4": 36.1, "LC-ωPBE-D3(BJ)": 33.2, "CCSD(T)": 38.4, "ωB97M-V in C-PCM": 45.3}, "energy_without_thermal_terms_by_ωB97M-V_kJ_per_mol": -20.9, "centre": "Si2", "centre's_charge": -0.01, "centre's_neighbours": [{"atoms": "Si2–H5", "group": "H, which leaves", "length_ang": 1.49, "bond_order": 0.96, "charge": -0.1}, {"atoms": "Si2–Si1", "group": "SiH₃", "length_ang": 2.347, "bond_order": 1.0, "charge": 0.41, "angle_from_the_leaving_atom": 109}, {"atoms": "Si2–Si3", "group": "SiH₃", "length_ang": 2.348, "bond_order": 1.0, "charge": 0.42, "angle_from_the_leaving_atom": 109}, {"atoms": "Si2–Si4", "group": "SiH₃", "length_ang": 2.347, "bond_order": 1.0, "charge": 0.41, "angle_from_the_leaving_atom": 110}]}, {"point": "saddle 1", "what": "Between the two ends of its descents, Si2–O8 forms, Si2–H5 breaks, H21 moves from O9 to O7, H22 moves from O7 to H5 and H24 moves from O8 to O6.", "unstable_mode_per_cm": "559i", "that_mode_mostly_changes": ["O7–H22", "H5–H22"], "free_energy_at_25_C_kJ_per_mol": {"ωB97M-V": 137.2, "PBE0-D3(BJ)": 130.6, "r²SCAN-D4": 125.3, "LC-ωPBE-D3(BJ)": 136.7, "CCSD(T)": 150.5, "ωB97M-V in C-PCM": 141.1}, "energy_without_thermal_terms_by_ωB97M-V_kJ_per_mol": 93.4, "centre": "Si2", "centre's_charge": 0.24, "centre's_neighbours": [{"atoms": "Si2–H5", "group": "H₂, which leaves", "length_ang": 1.777, "bond_order": 0.35, "charge": -0.21}, {"atoms": "Si2–Si1", "group": "SiH₃", "length_ang": 2.344, "bond_order": 0.97, "charge": 0.44, "angle_from_the_leaving_atom": 81}, {"atoms": "Si2–Si3", "group": "SiH₃", "length_ang": 2.348, "bond_order": 0.98, "charge": 0.41, "angle_from_the_leaving_atom": 92}, {"atoms": "Si2–Si4", "group": "SiH₃", "length_ang": 2.346, "bond_order": 0.98, "charge": 0.43, "angle_from_the_leaving_atom": 87}, {"atoms": "Si2–O8", "group": "OH₂", "length_ang": 2.012, "bond_order": 0.34, "charge": -0.71, "hydrogen_bonds_accepted": 0, "angle_from_the_leaving_atom": 175}], "other_changing_bonds": [{"atoms": "H5–H22", "length_ang": 0.965, "bond_order": 0.44}, {"atoms": "O7–H22", "length_ang": 1.299, "bond_order": 0.36}], "other_imaginary_modes_counted_as_real_per_cm": ["27i"]}, {"point": "the products' complex", "molecules": "Si₄H₁₀O + H₃O⁺ + H₂ + 2 H₂O", "free_energy_at_25_C_kJ_per_mol": {"r²SCAN-D4": 2.0}, "energy_without_thermal_terms_by_ωB97M-V_kJ_per_mol": -27.1, "centre": "Si2", "centre's_charge": 0.49, "centre's_neighbours": [{"atoms": "Si2–H5", "group": "H₂, which leaves", "length_ang": 4.463, "bond_order": 0, "charge": 0.01}, {"atoms": "Si2–Si1", "group": "SiH₃", "length_ang": 2.355, "bond_order": 0.96, "charge": 0.36}, {"atoms": "Si2–Si3", "group": "SiH₃", "length_ang": 2.349, "bond_order": 0.98, "charge": 0.39}, {"atoms": "Si2–Si4", "group": "SiH₃", "length_ang": 2.354, "bond_order": 0.96, "charge": 0.37}, {"atoms": "Si2–O7", "group": "OH", "length_ang": 1.687, "bond_order": 0.71, "charge": -0.85, "hydrogen_bonds_accepted": 1}], "imaginary_modes_counted_as_real_per_cm": ["8i"]}], "barrier": {"range_over_the_methods_kJ_per_mol": 25.2, "that_range_as_percent_of_ωB97M-V's_barrier": 18, "by_ωB97M-V_it_runs": "from the separate reactants to saddle 1", "its_parts_by_ωB97M-V_kJ_per_mol": {"energy_in_a_vacuum": 71.7, "the_continuum": 21.7, "zero_point_energy": -6.3, "thermal_enthalpy": 1.4, "minus_T_times_entropy": 48.7}, "the_same_rise_by_the_structures'_B3LYP-D4_kJ_per_mol": 141.8}, "rates": [{"celsius": 25, "barrier_by_ωB97M-V_kJ_per_mol": 137.2, "log10_of_the_rate_per_second_with_1_mol_per_L_of_etchant": {"ωB97M-V": -11.2, "PBE0-D3(BJ)": -10.1, "r²SCAN-D4": -9.2, "LC-ωPBE-D3(BJ)": -11.2, "CCSD(T)": -13.6, "ωB97M-V in C-PCM": -11.9}, "log10_of_the_dilute_rate_constant_from_the_separate_reactants_by_ωB97M-V_L_per_mol_s": -11.2}, {"celsius": 80, "barrier_by_ωB97M-V_kJ_per_mol": 146.5, "log10_of_the_rate_per_second_with_1_mol_per_L_of_etchant": {"ωB97M-V": -8.8, "PBE0-D3(BJ)": -7.8, "r²SCAN-D4": -7.0, "LC-ωPBE-D3(BJ)": -8.7, "CCSD(T)": -10.8, "ωB97M-V in C-PCM": -9.4}}, {"celsius": 160, "barrier_by_ωB97M-V_kJ_per_mol": 159.9, "log10_of_the_rate_per_second_with_1_mol_per_L_of_etchant": {"ωB97M-V": -6.3, "PBE0-D3(BJ)": -5.5, "r²SCAN-D4": -4.9, "LC-ωPBE-D3(BJ)": -6.3, "ωB97M-V in C-PCM": -6.8}}], "net_reaction": {"about": "That bond's reaction with the neutral reagent, between separate molecules in the continuum with no explicit water, each at 1 mol/L but for water, which is pure. Against eight measured equilibria, ωB97M-V's net reactions are 28 kJ/mol (109%) too favourable for the four in which HF replaces a borate's OH, and 6 (47%) off on average for the rest.", "smiles": "O + [SiH3][SiH]([SiH3])[SiH3] >> O[Si]([SiH3])([SiH3])[SiH3] + [H][H]", "free_energy_at_25_C_kJ_per_mol": {"ωB97M-V": -34.3, "PBE0-D3(BJ)": -27.4, "r²SCAN-D4": -38.5, "LC-ωPBE-D3(BJ)": -30.3, "CCSD(T)": -31.4, "ωB97M-V in C-PCM": -41.6}, "energy_without_thermal_terms_by_ωB97M-V_kJ_per_mol": -20.8}, "starts_in_the_search": 10077, "series": ["Si–H, with H or SiH₃ on the centre, in which what changes is the number of SiH₃ groups on the centre", "Si–H, with OH or SiH₃ on the centre, in which what changes is the number of SiH₃ groups on the centre", "Si–H, with F or SiH₃ on the centre, in which what changes is the number of SiH₃ groups on the centre", "Si–H, with SiH₃ or GeH₃ on the centre, in which what changes is the number of GeH₃ groups on the centre", "M–H with three M′H₃ groups, in which what changes is the elements M and M′", "Si–H, with SiH₃ or OSiH₃ on the centre, in which what changes is the number of OSiH₃ groups on the centre", "Si(SiH₃)₃–H with each etchant"], "structures_ang": {"the separate cluster": ["Si -0.854 -2.035 -0.219", "Si -0.554 0.232 0.304", "Si -0.176 1.452 -1.663", "Si 1.281 0.477 1.745", "H 0.366 -2.557 -0.890", "H -1.093 -2.835 1.012", "H -2.010 -2.222 -1.136", "H -1.780 0.748 0.977", "H 1.048 0.942 -2.337", "H 0.017 2.896 -1.365", "H -1.322 1.314 -2.602", "H 1.491 1.907 2.096", "H 1.077 -0.292 3.001", "H 2.510 -0.028 1.078"], "the reactants' complex": ["Si 1.903 1.470 -0.560", "Si 0.119 1.073 0.912", "Si -0.218 2.981 2.239", "Si 0.561 -0.765 2.303", "H -1.119 0.816 0.124", "O 1.425 -2.605 -1.365", "O -0.984 -1.854 -1.880", "O -1.073 0.482 -2.976", "O -2.359 -1.909 0.299", "H 3.136 1.762 0.218", "H 1.607 2.637 -1.432", "H 2.166 0.294 -1.429", "H -1.358 2.782 3.173", "H 1.003 3.258 3.041", "H -0.505 4.170 1.393", "H 0.831 -1.996 1.516", "H -0.589 -1.027 3.208", "H 1.758 -0.473 3.135", "H -0.020 -2.123 -1.661", "H 2.059 -1.907 -1.597", "H 1.532 -2.724 -0.406", "H -0.990 -0.917 -2.286", "H -1.533 -1.851 -1.017", "H -1.277 1.182 -2.334", "H -0.231 0.750 -3.379", "H -3.145 -2.473 0.215", "H -2.701 -1.034 0.545"], "saddle 1": ["Si 0.813 2.974 -1.026", "Si 0.083 0.916 -0.174", "Si -1.240 -0.472 -1.530", "Si 1.029 0.125 1.821", "H 1.571 0.369 -0.974", "O -2.808 -0.047 2.188", "O 2.444 -1.676 -1.397", "O -1.516 1.690 0.772", "O 0.845 -3.482 -0.344", "H 2.122 3.316 -0.412", "H -0.154 4.066 -0.741", "H 0.990 2.860 -2.497", "H -2.335 0.342 -2.122", "H -1.855 -1.543 -0.704", "H -0.453 -1.094 -2.623", "H 1.082 -1.360 1.797", "H 0.253 0.557 3.011", "H 2.417 0.644 1.929", "H -2.942 0.223 3.110", "H -3.697 -0.245 1.851", "H 1.839 -2.372 -0.986", "H 1.919 -0.517 -1.137", "H 3.279 -1.709 -0.899", "H -2.076 1.053 1.335", "H -2.132 2.249 0.267", "H 0.133 -3.746 -0.949", "H 0.389 -3.119 0.433"], "the products' complex": ["Si -2.196 -0.523 -1.694", "Si -0.005 0.306 -1.455", "Si 0.065 2.603 -1.942", "Si 1.453 -0.885 -2.869", "H -2.494 -0.553 2.148", "O 0.637 1.612 2.206", "O 0.512 0.160 0.144", "O 0.577 -2.102 1.579", "O 0.742 -0.362 3.717", "H -2.565 -0.517 -3.135", "H -3.175 0.310 -0.948", "H -2.278 -1.919 -1.187", "H -0.828 3.358 -1.023", "H 1.448 3.130 -1.804", "H -0.394 2.813 -3.340", "H 1.449 -2.332 -2.526", "H 1.013 -0.729 -4.281", "H 2.845 -0.375 -2.741", "H 1.469 2.117 2.245", "H -1.820 -0.430 1.819", "H 0.685 0.822 2.922", "H 0.598 1.125 1.295", "H 0.539 -0.735 0.579", "H 1.318 -2.712 1.429", "H -0.223 -2.649 1.511", "H 0.661 -1.091 3.054", "H -0.034 -0.441 4.295"]}, "run_times": ["search by a learned potential (OrbMol-v2) plus a model of solvation (27 atoms): 577 s on 32 vCPUs (Intel Xeon).", "convergence of saddles, with the descents to their ends, by B3LYP-D4 in C-PCM water, in PySCF (27 atoms): 929 s on 8 vCPUs (AMD EPYC).", "relaxation of the lowest candidates by B3LYP-D4 in C-PCM water, in PySCF, 2 runs (27 atoms): 365 to 423 s each on 8 vCPUs (AMD EPYC, Intel Xeon).", "vibrations by B3LYP-D4 in C-PCM water, in PySCF, 5 runs (14 to 27 atoms): 98 to 753 s each on 16 vCPUs (AMD EPYC).", "search by a learned potential (OrbMol-v2) plus a model of solvation, 3 runs (13 to 15 atoms): 21 to 310 s each on 16 vCPUs (AMD EPYC).", "relaxation of the lowest candidates by B3LYP-D4 in C-PCM water, in PySCF, 5 runs (2 to 15 atoms): 12 to 107 s each on 4 vCPUs (AMD EPYC).", "vibrations by B3LYP-D4 in C-PCM water, in PySCF, 3 runs (2 to 13 atoms): 4 to 149 s each on 4 vCPUs (AMD EPYC, Intel Xeon).", "search by a learned potential (OrbMol-v2) plus a model of solvation, 2 runs (2 to 3 atoms): 10 to 13 s each on 4 vCPUs (AMD EPYC).", "def2-TZVPD single points in PySCF, in four functionals in SMD water, and in ωB97M-V also in C-PCM and a vacuum, 8 runs (2 to 27 atoms): 5 to 764 s each on 4 vCPUs (AMD EPYC)."]}